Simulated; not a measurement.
{"formula": "BaAu2F12", "space_group": "P-4m2", "property": "Seebeck coefficient against doping and temperature", "of": {"carriers": "holes"}, "method": {"name": "Boltzmann equation at a constant relaxation time, on r²SCAN's bands with spin–orbit coupling and without rVV10", "program": "The DFT code and BoltzTraP2 26.3.1", "known_error": "In our only tests with gaps over 1 eV in r²SCAN, on three oxides and TiCoSb, whose gaps reach 2.2 eV, it fell short of all 14 measured coefficients, typically by a third."}, "notes": ["BoltzTraP2 interpolated the bands from 53 k-points that symmetry leaves distinct, and misses further points near the edges by about 1 meV.", "Each mass is that of one parabolic band with as many holes and the same conductivity or Seebeck coefficient.", "The values without an axis are for grains of all orientations side by side.", "While one sign of carrier conducts, the coefficient depends on how the relaxation time changes with energy, and not on its length. The second set of values has scattering in proportion to the density of states, which in doped crystals missed measurements by more, nearly always falling short, and sometimes had the wrong sign.", "Doping only moves the Fermi level in the static crystal's bands, which is crude at 10²¹ per cm³. Phonon drag and polarons are left out, and whether the crystal can be so doped or so heated isn't calculated.", "The remaining notes are on the crystal's structure and ground state.", "In our tests on compounds of Rh, Ir, Pd, Pt or Au with oxygen or a halogen, the gap in r²SCAN+rVV10 was typically 30 to 50% narrower than HSE06's, which may itself be too wide."], "caution": "Some of these results are doubtful; see the notes after them.", "structure": {"cell": {"a": 6.223, "c": 6.505}, "sites": [["Ba", "1a", 0, 0, 0], ["Au", "2g", 0, 0.5, 0.2818], ["F", "2g", 0, 0.5, 0.5722], ["F", "2g", 0, 0.5, 0.9858], ["F", "8l", 0.2075, 0.2735, 0.2735]], "relaxed_in": "r²SCAN+rVV10", "starting_structure": "a guess, made by putting other elements into another crystal's structure, and relaxing or resizing it with learned potentials"}, "values": {"net_doping_per_cm3": [1e+18, 1e+19, 1e+20, 1e+21], "seebeck_coefficient_microvolt_per_K": {"300 K": [698, 500, 307, 142], "600 K": [784, 586, 388, 194], "900 K": [812, 614, 416, 216]}, "seebeck_coefficient_with_scattering_by_density_of_states_microvolt_per_K": {"300 K": [614, 416, 224, 71], "600 K": [725, 526, 330, 149], "900 K": [779, 581, 383, 192]}, "seebeck_coefficient_by_axis_microvolt_per_K": {"a": {"300 K": [700, 502, 309, 145], "600 K": [788, 590, 392, 198], "900 K": [817, 618, 420, 221]}, "c": {"300 K": [692, 494, 300, 132], "600 K": [770, 572, 374, 179], "900 K": [797, 598, 400, 200]}}, "conductivity_over_relaxation_time_1e18_per_ohm_m_s": {"300 K": [0.0055, 0.055, 0.54, 4.6], "600 K": [0.004, 0.04, 0.39, 3.6], "900 K": [0.0031, 0.031, 0.3, 2.8]}, "conductivity_over_relaxation_time_by_axis_1e18_per_ohm_m_s": {"a": {"300 K": [0.0061, 0.061, 0.6, 5.2], "600 K": [0.0045, 0.045, 0.45, 4.2], "900 K": [0.0036, 0.036, 0.36, 3.3]}, "c": {"300 K": [0.0042, 0.042, 0.41, 3.5], "600 K": [0.0028, 0.028, 0.28, 2.5], "900 K": [0.002, 0.02, 0.2, 1.8]}}, "fermi_level_below_the_valence_band_top_eV": {"300 K": [-0.14, -0.08, -0.02, 0.06], "600 K": [-0.35, -0.24, -0.12, 0.02], "900 K": [-0.59, -0.41, -0.23, -0.04]}, "conductivity_mass_in_electron_masses": {"300 K": [5.2, 5.2, 5.3, 6.1], "600 K": [7.1, 7.1, 7.2, 7.8], "900 K": [9.2, 9.2, 9.3, 9.9]}, "seebeck_mass_in_electron_masses": {"300 K": [4.9, 4.9, 5.0, 5.6], "600 K": [4.7, 4.7, 4.7, 4.6], "900 K": [3.9, 3.9, 3.9, 3.7]}, "highest_power_factor_over_relaxation_time_1e10_W_per_m_K2_s": {"300 K": 9.3, "600 K": 14, "900 K": 13}, "doping_at_that_power_factor_per_cm3": {"300 K": 1e+21, "600 K": 1e+21, "900 K": 1e+21}, "seebeck_coefficient_at_that_power_factor_microvolt_per_K": {"300 K": 142, "600 K": 194, "900 K": 216}, "gap_of_these_bands_eV": 2.3}, "ground_state": {"method": "r²SCAN+rVV10", "program": "dft", "energy_above_hull_meV_per_atom": 20, "magnetic_order": "none"}, "notes_on_the_results": {"notes": ["The holes are so heavy that they may hop rather than move in bands, which the calculation assumes.", "The bands have a gap of 2.30 eV, against a gap of 2.39 eV without spin–orbit coupling.", "Within 0.3 eV of their top, the valence bands have maxima at Γ (one valley) and at M (one valley, 0.11 eV lower). Valleys with a barrier of under 15 meV between them count as one.", "The highest power factor is sought among the dopings of 10¹⁷ to 10²¹ per cm³ that give the coefficient the carriers' own sign, and leave the Fermi level within 0.5 eV of the gap. At 300, 600 and 900 K it is still rising at one of those limits.", "The remaining notes are on the crystal's structure and ground state.", "The crystal lies 20 meV per atom above another structure of this formula, one built by analogy with a form of BaSb₂F₁₂, in space group P1."]}, "run_times": {"this_property": ["r²SCAN single point, 2 runs (15 atoms): 15 s (36 k-points) and 25 s (150 k-points) on 4 vCPUs (AMD EPYC).", "r²SCAN single point with band energies, 3 runs (15 atoms, 36 k-points): from 14 s (bands at 7 k-points) to 33 s (bands at 46 k-points) on 4 vCPUs (AMD EPYC), summing to 64 s.", "r²SCAN+SOC single point with band energies, 2 runs (15 atoms, 36 k-points): 20 s (bands at 24 k-points) and 24 s (bands at 57 k-points) on 16 vCPUs (AMD EPYC).", "BoltzTraP2, band interpolation and Boltzmann transport (15 atoms, 20 bands, 53 irreducible k-points): 4 s on 4 vCPUs (Intel Xeon).", "BoltzTraP2, band interpolation and search for valleys (15 atoms, 20 bands, 53 irreducible k-points): 2 s on 4 vCPUs (Intel Xeon).", "Together these used 19 vCPU-minutes."]}}